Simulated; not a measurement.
{"formula": "Ba4Ir3O10", "space_group": "Cmce", "property": "electronic permittivity and Born charges", "method": {"name": "HSE06 perturbation theory, with the ions held, on the structure from r²SCAN", "program": "dft", "known_error": "In our tests of HSE06 on 15 magnetic insulators, beside four in which it gave no value or didn't finish, the electronic permittivity was typically 6% from the measured one, and no crystal's mean error was much over 10%, except in two compounds of Eu, whose values were 20 and 51% too high, but no tested crystal had a moment on a 4d or 5d metal."}, "notes": ["HSE06, or a U, can also open a gap in a crystal that is really a metal, and an insulator's response then doesn't apply to it.", "The remaining notes are on the crystal's structure and ground state.", "Without a U, r²SCAN can turn an insulating oxide or halide with moments into a metal.", "r²SCAN can give a metal moments that are too large, or that the real one lacks, and can choose the wrong order."], "caution": "The crystal's structure or ground state is in some doubt; see the notes after the results.", "structure": {"cell": {"a": 5.775, "b": 13.263, "c": 13.262}, "sites": [["Ba", "8f", 0, 0.0393, 0.3606], ["Ba", "8f", 0, 0.2425, 0.1196], ["Ir", "4a", 0, 0, 0], ["Ir", "8f", 0, 0.121, 0.8514], ["O", "8e", 0.25, 0.3925, 0.25], ["O", "8f", 0, 0.0392, 0.1484], ["O", "8f", 0, 0.2309, 0.3391], ["O", "16g", 0.2292, 0.1125, 0.9671]], "relaxed_in": "r²SCAN", "starting_structure": "a measured one from the Crystallography Open Database"}, "values": {"electronic_permittivity": null, "refractive_index": null, "principal_refractive_indices": null, "birefringence": null, "reflectance_below_the_gap": null, "electronic_polarisability_Å3_per_formula_unit": null, "electronic_permittivity_tensor": null, "born_charges_e": null}, "ground_state": {"method": "r²SCAN", "program": "dft", "energy_above_hull_meV_per_atom": 0, "magnetic_order": "ferromagnetic", "kind_of_order_is_decided_in_this_method": false}, "notes_on_the_results": {"notes": ["No permittivity is given. The response's own run in HSE06 ended with no gap, or almost none. It had only one start, so its state needn't be the lowest.", "The crystal has no gap in r²SCAN, and a separate run found one of 0.74 eV in HSE06. That gap is from a start with the d or f orbitals filled another way, which ends 2 meV per atom below the usual start, with no atom moved. In our tests on eight semiconductors of Ru or Ir, HSE06's gaps were 0.3 eV wider than measured on average, and r²SCAN's were the nearer in six. That gap is without spin–orbit coupling, which could narrow or close it. A run from such a start needn't keep the magnetic order.", "The remaining notes are on the crystal's structure and ground state.", "The magnetic order is undecided, since the lowest states are too close to rank with confidence.", "Spin–orbit coupling takes the ground state's largest spin moment from 0.21 to 0.11 μB."]}, "run_times": {"this_property": ["HSE06 single point (34 atoms, 16 k-points, spin-polarised): 11 min on 16 vCPUs (AMD EPYC)."]}}